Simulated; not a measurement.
{"formula": "Tl3AsS3", "space_group": "R3m", "property": "refractive index and optical absorption", "method": {"name": "r²SCAN+rVV10 by independent particles, moved to HSE06's gap, without excitons, local fields, phonons or spin–orbit coupling", "program": "dft", "known_error": "In our tests on 54 crystals with direct gaps over 1.2 eV, it missed the refractive index measured below the gap by 3% on average, while Abbe numbers were about a quarter too high, and absorption near the edge was often only half the measured."}, "notes": ["If p, d or f levels of Tl form a band edge, spin–orbit coupling mixes them, which can brighten a weak or forbidden transition, though not one that parity forbids, and can shrink the spread between polarisations.", "The onsets share the error of HSE06's gap. In our tests on 150 semiconductors to which it gave 1 to 4 eV, HSE06 missed the measured gap by 0.3 eV on average, and was up to about 1 eV too narrow in ionic ones.", "Coordinates of k are in the reciprocal axes of the conventional cell.", "The remaining notes are on the crystal's structure and ground state.", "Without spin–orbit coupling, a narrow gap in r²SCAN+rVV10 of a compound of Sb, Te, Hg or Tl can be too wide as well as too narrow."], "caution": "Some of these results are doubtful; see the notes after them.", "structure": {"cell": {"a": 9.561, "c": 7.005}, "sites": [["Tl", "9b", 0.1289, 0.8711, 0], ["As", "3a", 0, 0, 0.575], ["S", "9b", 0.1227, 0.8773, 0.4344]], "relaxed_in": "r²SCAN+rVV10", "starting_structure": "a measured one from the Crystallography Open Database"}, "values": {"refractive_index_at_long_wavelengths": 2.99, "electronic_permittivity": 8.95, "refractive_index_at_589_nm": 3.4, "refractive_index_at_589_nm_by_polarisation": {"across c": 3.43, "along c": 3.34}, "birefringence_at_long_wavelengths": 0.175, "birefringence_at_589_nm": 0.091, "abbe_number": null, "onset_of_direct_absorption_at_1_per_μm_eV": 1.65, "onset_above_band_gap_eV": 0.14, "onset_of_direct_absorption_at_10_per_μm_eV": 2.58, "direct_absorption_at_589_nm_per_μm": 6.5, "efficiency_of_an_ideal_solar_cell_0.5_μm_thick_by_direct_absorption_percent": 27.7}, "ground_state": {"method": "r²SCAN+rVV10", "program": "dft", "energy_above_hull_meV_per_atom": 0, "magnetic_order": "none"}, "notes_on_the_results": {"notes": ["Every transition is moved up by 0.35 eV, which makes the least direct gap 1.50 eV, as in HSE06. That is also its band gap.", "The transition across r²SCAN+rVV10's least direct gap, at the zone-boundary point k = (0, 1, 0.5), is weak: its Kane energy 2|p|²/m is 0.94 eV, as a mean over polarisations (1.4 across c and 0.00 along c). That is summed over the 2 transitions within about 0.03 eV of the lowest. The first transition at that point whose mean Kane energy is 1 eV or more lies 1.15 eV higher.", "Some polarisation reaches 1 per μm at 1.58 eV, and at 1.89 eV all of them do, a spread of 0.30 eV. By axis, it is first reached at 1.58 eV across c and 1.89 eV along c.", "Up to 9 eV, the mean ε₂, smoothed, has a peak of 15 at 3.8 eV.", "Light of 589 nm lies above the direct gap, so the index there is the real part of a complex one, which we haven't tested and which can change fast with the wavelength. The mean index rises by 0.2535 from 656 to 486 nm, for an Abbe number of 9.5, which doesn't count, since the crystal absorbs at or near those wavelengths.", "Sunlight (AM1.5G) offers 28.9 mA/cm² above the band gap of 1.50 eV, of which a film 500 nm thick on a mirror, with no reflection at its front, absorbs 25.0. With only the radiative loss of a perfect absorber with that gap, a film's efficiency would be 27.7%.", "Spin–orbit coupling, which is left out, narrows the least direct gap by 0.06 eV, and may move the onsets by as much."]}, "run_times": {"this_property": ["HSE06 single point with band energies (7 atoms, 100 k-points, bands at 5 k-points): 37 s on 16 vCPUs (AMD EPYC).", "r²SCAN+rVV10 single point with independent-particle optics, 2 runs (7 atoms, 100 k-points): 13 s (1 k-point for the optics, 12 empty bands) and 3.1 min (34 empty bands) on 4 vCPUs (AMD EPYC).", "Together these used 23 vCPU-minutes."]}}